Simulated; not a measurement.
{"material": "amorphous As₄₃S₅₇", "nominal_atomic_percent": {"As": 43.0, "S": 57.0}, "how_its_cells_were_made": "A learned potential (a NEP) cooled 6 melts of about 100 atoms (starting temperature 1200 K) at 0.7 K/ps, under 0.3 GPa, and another, PET-MAD, annealed them. VASP, in r²SCAN+rVV10 without spin, then relaxed each glass's atoms and volume at 0 K. The melts were cooled under a load, which was chosen to bring six trial glasses near their measured densities. So fast a quench leaves more disorder than a real glass has, and the composition may really crystallise or unmix.", "cell": "Number 2 of 6. One cell's values scatter about the glass's.", "atoms_in_the_cell": {"As": 44, "S": 58}, "structure": {"method": "A learned potential's quench, last relaxed in r²SCAN+rVV10 by our DFT code.", "cubic_cell_side_angstrom": 13.905, "positions_angstrom": {"As": [[11.89, 13.56, 11.74], [9.8, 13.05, 2.16], [8.78, 2.19, 3.64], [10.56, 5.09, 1.93], [8.59, 10.4, 4.0], [4.77, 4.94, 0.77], [5.19, 3.48, 12.67], [6.56, 7.58, 3.62], [3.24, 0.92, 8.07], [10.92, 11.9, 6.17], [10.87, 2.98, 0.66], [1.56, 12.19, 6.52], [2.46, 4.48, 12.09], [1.56, 7.3, 4.81], [8.93, 11.45, 11.64], [13.74, 11.68, 8.33], [12.49, 9.38, 13.01], [6.61, 1.44, 13.42], [12.78, 2.54, 2.22], [12.62, 3.67, 6.38], [2.28, 10.59, 10.6], [12.56, 1.2, 9.05], [7.74, 5.88, 13.6], [7.71, 1.04, 10.44], [1.8, 6.84, 10.11], [10.51, 1.4, 7.69], [11.62, 6.1, 13.83], [6.7, 9.79, 10.42], [2.1, 4.66, 2.83], [0.34, 1.8, 12.83], [3.4, 11.58, 2.55], [2.92, 13.76, 11.59], [1.14, 5.84, 7.91], [4.91, 10.77, 7.95], [6.87, 9.56, 13.89], [1.37, 9.1, 1.24], [7.61, 6.39, 6.24], [3.87, 4.03, 5.77], [6.27, 12.87, 3.07], [5.56, 2.07, 5.22], [13.75, 10.29, 4.02], [7.6, 3.6, 8.2], [11.59, 5.9, 8.73], [10.03, 8.44, 10.72]], "S": [[3.4, 3.23, 7.79], [2.34, 0.95, 13.49], [11.7, 1.71, 5.76], [10.49, 11.02, 2.97], [8.76, 8.21, 3.4], [5.3, 10.82, 3.55], [6.78, 4.82, 11.84], [6.08, 0.08, 11.66], [12.18, 7.93, 11.28], [10.08, 12.99, 12.89], [2.59, 7.22, 6.83], [2.32, 1.52, 10.16], [6.73, 11.6, 9.04], [3.28, 6.53, 3.54], [10.03, 7.53, 8.6], [0.05, 10.87, 1.79], [9.02, 1.93, 1.37], [6.52, 7.62, 12.76], [6.2, 8.12, 5.82], [3.8, 3.38, 2.12], [4.59, 13.29, 1.6], [4.95, 8.9, 9.23], [13.48, 3.18, 8.47], [13.17, 7.1, 7.61], [8.45, 2.09, 12.32], [4.67, 0.19, 5.5], [7.06, 5.44, 4.22], [1.96, 3.4, 4.77], [6.55, 2.13, 3.15], [7.74, 12.48, 1.33], [0.69, 9.79, 9.24], [12.86, 0.24, 13.75], [9.74, 5.89, 12.51], [7.56, 2.22, 6.37], [3.62, 5.51, 10.46], [10.67, 4.73, 6.98], [12.43, 4.59, 3.15], [3.3, 12.0, 9.05], [2.92, 5.94, 13.85], [0.17, 12.42, 4.7], [10.46, 10.66, 10.18], [9.21, 13.9, 4.19], [6.19, 5.28, 7.66], [1.13, 12.33, 11.49], [11.69, 8.13, 0.87], [9.93, 13.14, 7.85], [3.29, 10.2, 0.74], [5.68, 10.63, 12.29], [9.06, 9.92, 13.3], [0.79, 8.86, 12.94], [0.51, 5.51, 11.4], [9.34, 10.27, 6.16], [11.34, 1.72, 10.92], [1.31, 0.51, 6.92], [6.17, 2.48, 9.53], [1.99, 9.51, 4.45], [0.15, 3.41, 0.51], [12.28, 10.39, 7.2]]}}, "density": {"method": "The volume that VASP's r²SCAN+rVV10 gave after the learned potential's quench.", "known_error": "It was about 4% under the measured density in 32 chalcogenide glasses and films.", "g_per_cm3": 3.18}, "thermal_conductivity": {"method": "Calculated by the harmonic theory of Allen and Feldman, in r²SCAN+rVV10 without spin, by our plane-wave PAW DFT code. That relaxed the cell's atoms again at its volume, to 0.003 eV/Å, and found its force constants by perturbation theory, at 300 eV and Γ. They were interpolated to 4×4×4 wavevectors, with the long-ranged forces of the Born charges. A mode's diffusivity sums its couplings to the others by the heat flux, and we gave that sum's delta function a Gaussian's standard deviation of 0.53 meV, which is four spacings of the lower half of the modes. The modes have Bose–Einstein statistics, and the structure is frozen at every temperature. Anharmonicity, the long free paths of sound waves, any electrons' heat and a film's interfaces are left out.", "known_error": "It usually reads low, and it failed its check on changes. For about 35 chalcogenide glasses and films at room temperature, it gave a median of about 0.75 of the measured value, and 0.6 to 1.15 for eight in ten. Most bulk selenides read about 0.7, as did Ge₂Sb₂Te₅, the best-measured film, while one laboratory's films and two Te-rich glasses mostly read high. It followed the changes among bulk Ge–Ga–Se glasses, but among like tellurides it did worse than assuming none. Other temperatures are unchecked, and many such glasses soften or crystallise below 600 K.", "at_300_k_w_per_m_k": 0.202, "along_x_y_and_z_at_300_k_w_per_m_k": [0.2, 0.215, 0.191], "by_temperature_w_per_m_k": {"100 K": 0.161, "150 K": 0.181, "200 K": 0.192, "250 K": 0.198, "300 K": 0.202, "400 K": 0.206, "500 K": 0.208, "600 K": 0.209}}, "dielectric_response": {"method": "Perturbation theory in r²SCAN+rVV10 by our DFT code, on one shifted k-point, with the ions' part from the harmonic modes at Γ. One soft mode can dominate that part in a cell.", "known_error": "These weren't checked against measurements, and defect levels in a quenched cell's gap can inflate them. In 99 chalcogenide cells the electronic constant was a median 6% above that of a method in VASP, and the static one 9%.", "electronic_dielectric_constant": 6.72, "static_dielectric_constant": 9.76, "mean_born_charges_e": {"As": 1.83, "S": -1.39}}, "run_times": ["r²SCAN+rVV10 relaxation, perturbation theory with a field and Allen–Feldman sums in our DFT code (102 atoms): 723 s on 16 vCPUs (AMD EPYC)."]}